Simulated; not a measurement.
{"formula": "Ag2CdZn3Ga2S8", "space_group": "P1", "property": "lattice thermal conductivity", "of": {"temperature_K": 300}, "method": {"name": "the phonons' Boltzmann equation with three-phonon, four-phonon and isotope scattering, and wave-like tunnelling between branches, on forces from r²SCAN", "program": "The DFT code, phono3py 4.13 and FourPhonon 1.3, with our own scripts for the force constants", "known_error": "In our test of r²SCAN near 300 K on 44 crystals that are bonded in three dimensions, it lay typically 13% above single crystals' measured values and 50% above polycrystals', and one in ten was off by a factor of 2."}, "notes": ["Cd and Zn are ordered here on sites with like surroundings, over which a real sample may mix them at random. The conductivity is the ordered model's. Scattering by disorder is left out, so the disordered alloy's may be several times lower, above all where it mixes unlike masses.", "The conductivity is a mean over directions, for the perfect lattice as it is at 0 K, whether or not that survives to this temperature.", "The force constants were fitted to the forces in 296 randomly displaced supercells, with Born charges found by perturbation theory with r²SCAN.", "The strongest bonds set the cubic forces' share, which says little of a loosely held atom.", "The carriers' medians are weighted by the heat that each mode carries, and that of the free path needn't be the product of the other two. These medians follow whichever modes still carry the heat, so more scattering can raise them.", "Branches are counted from the lowest at each wavevector.", "The phonons' mesh has 441 wavevectors, and a listed mode's share of the heat is that of all its equivalent wavevectors together. The modes nearest Γ also stand for the longer waves that the mesh misses, so their shares, and those of the lowest frequencies, depend on the mesh. The four-phonon rates are sampled at random, so the lifetime and share of a mode that is scattered mostly that way can be far off.", "Tunnelling between branches is in the conductivity, and is left out of the shares of the heat and of the medians.", "An element's sites are numbered in the order in which the structure lists them.", "Wavevectors q are in the reciprocal axes of the conventional cell.", "The remaining notes are on the crystal's structure and ground state.", "r²SCAN puts Cu's and Ag's filled d levels too high, so such a compound's gap is typically 0.6 to 1.1 eV too narrow, and can close."], "structure": {"cell": {"a": 6.421, "b": 6.683, "c": 7.917, "alpha": 90.15, "beta": 90.03, "gamma": 89.86}, "sites": [["Ag", "1a", 0, 0, 0], ["Ag", "1a", 0.4882, 0.3203, 0.515], ["Cd", "1a", 0.9903, 0.4999, 0.2605], ["Zn", "1a", 0.4889, 0.8412, 0.2557], ["Zn", "1a", 0.4868, 0.833, 0.7584], ["Zn", "1a", 0.9888, 0.4995, 0.7581], ["Ga", "1a", 0.4896, 0.3445, 1.0032], ["Ga", "1a", 0.985, 0.9879, 0.5137], ["S", "1a", 0.3424, 0.9647, 0.5087], ["S", "1a", 0.3532, 0.5067, 0.775], ["S", "1a", 0.3851, 0.5047, 0.2431], ["S", "1a", 0.3915, 0.0129, 0.0058], ["S", "1a", 0.8438, 0.3524, 0.9934], ["S", "1a", 0.8523, 0.8547, 0.2726], ["S", "1a", 0.8528, 0.823, 0.7412], ["S", "1a", 0.8839, 0.3138, 0.5241]], "relaxed_in": "r²SCAN", "starting_structure": "a calculated one from the Materials Project"}, "values": {"conductivity_W_per_m_K": 3.1, "conductivity_by_axis_W_per_m_K": {"a": 3.2, "b": 3.0, "c": 3.0}, "isotopically_pure_conductivity_W_per_m_K": 3.1, "conductivity_in_100_nm_grains_W_per_m_K": 1.5, "conductivity_by_axis_within_one_100_nm_grain_W_per_m_K": {"a": 1.5, "b": 1.4, "c": 1.6}, "frequency_below_which_heat_is_carried_in_100_nm_grains_cm-1": {"50%": 38, "90%": 122}, "percent_of_heat_by_the_lowest_three_branches_in_100_nm_grains": 65, "lattice_thermal_diffusivity_mm2_per_s": 1.7, "isochoric_heat_capacity_MJ_per_m3_K": 1.78, "heat_carriers": {"median_free_path_nm": 140, "median_speed_km_per_s": 2.1, "median_lifetime_ps": 61, "percent_of_heat_capacity_that_carries_half_the_heat": 0.29}, "frequency_below_which_heat_is_carried_cm-1": {"50%": 28, "90%": 92}, "percent_of_heat_by_frequency_cm-1": {"0 to 20": 22, "20 to 40": 55, "40 to 60": 8, "60 to 80": 3, "80 to 100": 3, "100 to 120": 4, "120 to 140": 4, "over 140": 2}, "percent_of_heat_by_branch": {"1": 35, "2": 34, "3": 14, "4": 1, "5": 0, "6": 0, "7 to 48": 15}, "modes_that_carry_the_most_heat": [{"branch": 3, "at": "q = (0, 1/7, 0)", "equivalent_wavevectors": 2, "frequency_cm-1": 33, "speed_km_per_s": 4.2, "lifetime_ps": 62, "percent_of_heat": 4.4}, {"branch": 1, "at": "q = (0, 1/7, 0)", "equivalent_wavevectors": 2, "frequency_cm-1": 16, "speed_km_per_s": 2.1, "lifetime_ps": 200, "percent_of_heat": 3.8}, {"branch": 3, "at": "q = (0, 0, 1/7)", "equivalent_wavevectors": 2, "frequency_cm-1": 28, "speed_km_per_s": 4.4, "lifetime_ps": 55, "percent_of_heat": 3.4}, {"branch": 1, "at": "q = (1/9, 0, 0)", "equivalent_wavevectors": 2, "frequency_cm-1": 12, "speed_km_per_s": 2.0, "lifetime_ps": 270, "percent_of_heat": 3.3}, {"branch": 1, "at": "q = (0, 0, 1/7)", "equivalent_wavevectors": 2, "frequency_cm-1": 13, "speed_km_per_s": 2.2, "lifetime_ps": 180, "percent_of_heat": 2.9}, {"branch": 2, "at": "q = (1/9, 0, 0)", "equivalent_wavevectors": 2, "frequency_cm-1": 12, "speed_km_per_s": 2.1, "lifetime_ps": 220, "percent_of_heat": 2.9}, {"branch": 2, "at": "q = (0, 0, 1/7)", "equivalent_wavevectors": 2, "frequency_cm-1": 14, "speed_km_per_s": 2.3, "lifetime_ps": 170, "percent_of_heat": 2.8}, {"branch": 2, "at": "q = (0, 1/7, 0)", "equivalent_wavevectors": 2, "frequency_cm-1": 16, "speed_km_per_s": 2.2, "lifetime_ps": 110, "percent_of_heat": 2.2}], "heat_capacity_weighted_anharmonic_linewidth_percent_of_frequency": 1.9, "cubic_forces_at_classical_thermal_displacements_percent_of_harmonic": 21, "four_phonon_percent_of_heat_carrying_phonons_scattering": 21, "tunnelling_percent_of_conductivity": 4}, "ground_state": {"method": "r²SCAN", "program": "dft", "energy_above_hull_meV_per_atom": 8, "magnetic_order": "none"}, "notes_on_the_results": {"notes": ["The conductivity would be 35% higher without four-phonon scattering, and unchanged in the relaxation-time approximation.", "Our own correction for the longest sound waves, which phono3py's mesh samples poorly, gives 20% of the conductivity.", "The grains' walls are taken to scatter every phonon. The conductivity in grains includes 0.12 W/(m K) of tunnelling, which was calculated again with the walls' scattering added to the modes' widths. The values by axis within one grain include tunnelling.", "Tunnelling isn't calculated again for the mean values without four-phonon scattering and with one isotope of each element, but is held at 0.12 W/(m K).", "By the fitted force constants, the lowest optical mode at Γ is 42 cm⁻¹, moving the atoms mostly along c, with 74% of its kinetic energy on Ag (39% on Ag1 and 35% on Ag2) and 14% on S; and the lowest mode of the waves that double the cell, at q = (0, 1/2, 0), is 39 cm⁻¹, moving the atoms mostly along c, with 56% of its kinetic energy on Ag (41% on Ag1 and 15% on Ag2), 16% on S, 16% on Cd and 10% on Zn. Under 40 cm⁻¹ the fit can be off by tens of cm⁻¹, and can hide a weak instability. A mode can be low because its atoms are heavy, so these shares needn't show which atom is held most loosely.", "A separate calculation of its harmonic spectrum, by frozen waves, found no imaginary mode at its own wavevectors."]}, "run_times": {"this_property": ["Drawing of randomly displaced supercells: 4 s on 4 vCPUs (AMD EPYC).", "r²SCAN single point, 300 runs: from 5 s (48 atoms, 6 k-points) to 37 s (80 atoms, 12 k-points) on 16 vCPUs, summing to 70 min.", "r²SCAN DFPT permittivity and Born charges with their ground state (16 atoms, 48 k-points, further k-points of its own for the field's response): 2.2 min on 16 vCPUs (AMD EPYC).", "phono3py and FourPhonon, phonon Boltzmann transport with three-phonon scattering and randomly sampled four-phonon processes, after a fit of force constants to given forces (16 atoms, 441 three-phonon q-points): 25 min on 32 vCPUs (AMD EPYC).", "Together these used 33 vCPU-hours."]}}